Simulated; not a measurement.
{"formula": "Sc2Pt3Ge2", "space_group": "Pbam", "property": "relaxed structure and formation energy", "method": {"name": "r²SCAN", "program": "our DFT code", "known_error": "On alloys and other crystals with few anions or none in our tests, it missed measured formation enthalpies by 0.05 eV per atom and volumes by 1.5% on average. Its competing phases and elements may have used any of our builds. Put on one zero, their energies agreed within 0.13 meV per atom in nine of ten, but about one magnetic run in fifty ended in another state."}, "notes": ["A learned potential took the relaxation's first steps, and DFT finished it. No distortion of lower symmetry was looked for, except any that an order of spins or orbitals brings, so the crystal may be unstable against one.", "The values with spin–orbit coupling rest on a further run, with no atom moved. All the others leave it out. In our tests on six compounds, our DFT code and VASP differed by 0.01 eV per atom on average in the coupling's effect on the formation energy.", "The hull is built from a list of measured and predicted phases of these elements, in the same method. Most of those were relaxed by a learned potential and then loosely by DFT, which in a few left the potential's cell as it was.", "In our tests the cohesive energies of 22 transition metals missed by 0.4 eV per atom on average, and a compound carries its elements' errors in proportion.", "The states at the Fermi level are averaged over about 0.1 eV.", "A label such as Pt1 counts that element's sites, in the structure's order.", "The formation energy is relative to hcp Sc (ferromagnetic in r²SCAN, unlike the real metal; the moments lower that metal by about 40 meV per Sc atom), fcc Pt and diamond Ge.", "Our list of phases has no other structure of this formula, so none was compared."], "structure": {"cell": {"a": 6.473, "b": 8.902, "c": 4.078}, "sites": [["Sc", "4g", 0.1064, 0.3343, 0], ["Pt", "2a", 0, 0, 0], ["Pt", "4h", 0.1862, 0.5803, 0.5], ["Ge", "4h", 0.0763, 0.8456, 0.5]], "relaxed_in": "r²SCAN", "before_relaxation": {"source": "a guess, made by putting other elements into another crystal's structure, and relaxing or resizing it with learned potentials", "space_group": "Pbam", "cell": {"a": 6.467, "b": 8.933, "c": 4.085}, "sites": [["Sc", "4g", 0.1054, 0.3349, 0], ["Pt", "2a", 0, 0, 0], ["Pt", "4h", 0.1866, 0.581, 0.5], ["Ge", "4h", 0.0764, 0.8456, 0.5]]}}, "values": {"formation_energy_eV_per_atom": -1.091, "energy_above_hull_meV_per_atom": 0, "cohesive_energy_eV_per_atom": 5.79, "band_gap_eV": 0.0, "states_at_fermi_level_per_eV_per_atom": 0.23, "unenhanced_sommerfeld_coefficient_mJ_per_K2_per_mol_of_atoms": 0.53, "density_g_per_cm3": 11.6, "volume_Å3_per_atom": 16.78, "magnetic_order": "none", "formation_energy_with_spin_orbit_eV_per_atom": -1.071, "band_gap_with_spin_orbit_eV": 0.0, "states_at_fermi_level_with_spin_orbit_per_eV_per_atom": 0.22, "dimensions_of_bonding": 3, "is_polar": false, "nearest_neighbours_Å": {"Pt–Ge": 2.47, "Sc–Ge": 2.85}, "neighbours": {"Sc": "4 Ge (2 at 2.85 and 2 at 2.90 Å), 8 Pt at 2.88 to 3.33 Å and 3 Sc (1 at 3.26 and 2 at 3.57 Å)", "Pt1": "4 Ge at 2.51 Å, 4 Sc (2 at 2.94 and 2 at 3.05 Å) and 4 Pt at 2.97 Å", "Pt2": "3 Ge (1 at 2.47, 1 at 2.59 and 1 at 2.61 Å), 3 Pt (1 at 2.80 and 2 at 2.97 Å) and 6 Sc (2 at 2.88, 2 at 3.04 and 2 at 3.33 Å) [cuboctahedron]", "Ge": "5 Pt at 2.47 to 2.61 Å and 4 Sc (2 at 2.85 and 2 at 2.90 Å)"}, "shortest_distances_of_other_pairs_Å": {"Ge–Ge": 2.92}, "lowest_mixture_of_other_formulas": [{"formula": "ScPt2Ge", "space_group": "Cmcm", "share_of_atoms": 0.571, "formation_energy_eV_per_atom": -1.044, "structure_is_by_analogy": true}, {"formula": "ScPtGe", "space_group": "Pnma", "share_of_atoms": 0.429, "formation_energy_eV_per_atom": -1.149, "structure_is_from": "the Materials Project"}], "energy_above_that_mixture_meV_per_atom": -2}, "notes_on_the_results": {"notes": ["The relaxed crystal is itself among the listed phases, one built by analogy with a form of Sc₂Pt₃Si₂.", "No lower state came from starting with parallel spins.", "Its electrons could fill whole bands, but these overlap the next by at least 0.89 eV."]}, "run_times": {"relaxation_and_ground_state": ["The learned potential PET-MAD, first guess at the structure, which DFT may not use (14 atoms): 18 s on 4 vCPUs (AMD EPYC).", "Our DFT code, r²SCAN single point, 4 runs (14 atoms): from 13 s (40 k-points, spin-polarised) to 26 s (144 k-points, spin-polarised, light settings) on 4 vCPUs (AMD EPYC), summing to 74 s.", "Our DFT code, r²SCAN single point (14 atoms, 360 k-points): 9 s on 16 vCPUs (AMD EPYC).", "Our DFT code, r²SCAN relaxation (14 atoms, 168 k-points, 5 steps): 11 s on 16 vCPUs (AMD EPYC).", "Our DFT code, r²SCAN single point with band energies (14 atoms, 200 k-points, bands at 195 k-points): 17 s on 16 vCPUs (AMD EPYC).", "Our DFT code, r²SCAN single point with density of states (14 atoms, 108 k-points, 864-point k-mesh for the density of states): 10 s on 16 vCPUs (AMD EPYC).", "Our DFT code, r²SCAN+SOC single point with density of states (14 atoms, 108 k-points, 864-point k-mesh for the density of states): 34 s on 16 vCPUs (AMD EPYC).", "Together these used 28 vCPU-minutes."]}}